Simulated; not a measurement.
{"material": "amorphous Zr₀.₆Mg₀.₄O₁.₆ on Si", "family": "amorphous insulators on silicon, germanium and other cubic channels", "design": {"channel": "Si", "host": "Zr", "guest": "Mg", "share": 0.4, "nitrogen": 0}, "what": "one periodic stack of amorphous Zr₀.₆Mg₀.₄O₁.₆ and Si(001), with two interfaces", "formula": "Mg18Zr27O88Si88", "method": "A stack is periodic, with two abrupt interfaces on Si(001), and has no native oxide, interlayer, hydrogen or fixed charge. The insulator has just enough extra anions to take the electrons of the faces' cut bonds. The insulator was melted and quenched between the faces by the learned potential PET-MAD, with every mass set to 25 u, under restraints that keep the channel whole, its back bonds free of anions, the anions apart and the film unpolarised. Then r²SCAN relaxed it for up to about eight steps at one k-point, with the channel's inner planes held, and lined up the two sides by the potentials at their atoms. The insulator's edges are medians over 6 cells of the glass alone, which PET-MAD quenched and r²SCAN relaxed. They are from PBE0 with 1/ε∞ of exact exchange, in one snapshot of PET-MAD's zero-point and 300 K vibrations. The channel's edges are HSE06's at r²SCAN's lattice, with the valence edge raised as spin–orbit coupling raises r²SCAN's. The code is our DFT code, but for the channel's lattice and spin–orbit shift and the glass's ε∞, which are VASP's.", "check_against_measurements": {"summary": "This method failed its check, against internal photoemission from one group on 12 channels and photoemission from seven groups on silicon. Between channels, a change in the insulator's conduction edge over the channel's valence edge was 0.68 eV off (root mean square), where 0.5 was allowed and predicting no change gives 0.70. A change of insulator was 0.69 eV off for electrons, against 0.64, and 0.87 for holes, against 0.92. Without silica, both were about twice as far off as predicting no change. Against internal photoemission, the conduction edges of insulators other than silica lay 0.5 eV too low on silicon, on average, and 0.5 eV too high on germanium. Barriers for holes were 0.7 eV too high on average, and Al₂O₃'s and HfO₂'s on silicon 0.9 to 2.3 eV too high. Nine of the alloy channels weren't compared, SiGe among them. The channel's gap, which the barrier for electrons subtracts, is unchecked, as are the density, the permittivity and the bonds.", "properties": {}}, "caveats": ["The potential feels no long-range field, and it sets where the ions near the interface end up, and so the interface's dipole. Melting eight pairs again in r²SCAN moved their mean barriers by up to 0.7 eV, and the standard errors leave that out.", "A stack has a gap if r²SCAN gives it over 0.3 eV at its one k-point. The others are averaged in, and the mean is unsound if they are the majority.", "By our own rule, a cell is partly crystallised if its cations' strongest Bragg peak is over half a perfect crystal's. Glassy ones have 0.15 to 0.4 of it, and some lie between.", "The hybrid's gaps of these glasses can miss those of real films by about 2 eV either way. Silica's is 9.9 eV against a measured 8.9 (Afanas'ev and Stesmans, 2000)."], "why_null": "On silicon, melts by this potential put the conduction edges of Al₂O₃, AlN and ZrO₂ 0.9 to 1.7 eV below those from internal photoemission, so such melts' barriers are left null where the cations are mostly Al or mostly Zr.", "against_photoemission": "This very pair wasn't compared. In the check's ZrO₂ on Si, the insulator's conduction edge over the channel's valence edge is 0.57 eV below the median of 3 series of measurements (whose values span 1.0 eV), and the barrier for holes is 0.30 eV above the median of 3 series of measurements (whose values span 0.6 eV). This design may miss by another amount.", "this_stack": {"electron_barrier_ev": null, "hole_barrier_ev": null, "r2scan_gap_at_one_k_point_ev": 0.46}, "mean_of_all_stacks": {"electron_barrier_ev": null, "hole_barrier_ev": null, "percent_with_a_gap": 100.0}, "partly_crystallised": false, "strongest_bragg_peak_of_the_cations": 0.263, "mean_atom_of_the_channel_faces": {"bonds_to_insulator_anions": 1.938, "bonds_to_insulator_cations": 0.0, "bonds_along_the_face": 0.125, "share_with_under_four_bonds": 0.0}, "largest_force_left_ev_angstrom": 0.08, "quench_ps": 14.1, "structure_from_learned_potential": {"lattice_angstrom": [[10.88, 0.0, 0.0], [0.0, 10.88, 0.0], [0.0, 0.0, 30.022]], "sites_fractional": [["Si", 0.0061, 0.0131, 0.4586], ["Si", 0.2156, 0.2183, 0.4613], ["Si", 0.9695, 0.477, 0.447], ["Si", 0.2684, 0.751, 0.4561], ["Si", 0.4768, 0.9612, 0.4554], ["Si", 0.7701, 0.268, 0.45], ["Si", 0.5114, 0.5203, 0.4518], ["Si", 0.7165, 0.7289, 0.4483], ["Si", 0.124, 0.3658, 0.4102], ["Si", 0.3668, 0.1167, 0.415], ["Si", 0.1208, 0.8692, 0.4142], ["Si", 0.3712, 0.6216, 0.4053], ["Si", 0.6186, 0.3718, 0.4091], ["Si", 0.8737, 0.1186, 0.4081], ["Si", 0.6145, 0.871, 0.4041], ["Si", 0.8651, 0.6232, 0.4054], ["Si", 0.999, 0.2453, 0.3628], ["Si", 0.2457, 0.995, 0.3655], ["Si", 0.9985, 0.7503, 0.3643], ["Si", 0.2453, 0.4934, 0.3632], ["Si", 0.492, 0.2435, 0.3657], ["Si", 0.747, 0.9977, 0.3626], ["Si", 0.4935, 0.7459, 0.3598], ["Si", 0.7425, 0.4952, 0.3615], ["Si", 0.125, 0.125, 0.3171], ["Si", 0.375, 0.375, 0.3171], ["Si", 0.125, 0.625, 0.3171], ["Si", 0.375, 0.875, 0.3171], ["Si", 0.625, 0.125, 0.3171], ["Si", 0.875, 0.375, 0.3171], ["Si", 0.625, 0.625, 0.3171], ["Si", 0.875, 0.875, 0.3171], ["Si", 0.0, 0.0, 0.2718], ["Si", 0.25, 0.25, 0.2718], ["Si", 0.0, 0.5, 0.2718], ["Si", 0.25, 0.75, 0.2718], ["Si", 0.5, 0.0, 0.2718], ["Si", 0.75, 0.25, 0.2718], ["Si", 0.5, 0.5, 0.2718], ["Si", 0.75, 0.75, 0.2718], ["Si", 0.125, 0.375, 0.2265], ["Si", 0.375, 0.125, 0.2265], ["Si", 0.125, 0.875, 0.2265], ["Si", 0.375, 0.625, 0.2265], ["Si", 0.625, 0.375, 0.2265], ["Si", 0.875, 0.125, 0.2265], ["Si", 0.625, 0.875, 0.2265], ["Si", 0.875, 0.625, 0.2265], ["Si", 0.0, 0.25, 0.1812], ["Si", 0.25, 0.0, 0.1812], ["Si", 0.0, 0.75, 0.1812], ["Si", 0.25, 0.5, 0.1812], ["Si", 0.5, 0.25, 0.1812], ["Si", 0.75, 0.0, 0.1812], ["Si", 0.5, 0.75, 0.1812], ["Si", 0.75, 0.5, 0.1812], ["Si", 0.125, 0.125, 0.1359], ["Si", 0.375, 0.375, 0.1359], ["Si", 0.125, 0.625, 0.1359], ["Si", 0.375, 0.875, 0.1359], ["Si", 0.625, 0.125, 0.1359], ["Si", 0.875, 0.375, 0.1359], ["Si", 0.625, 0.625, 0.1359], ["Si", 0.875, 0.875, 0.1359], ["Si", 0.0007, 0.002, 0.0886], ["Si", 0.2543, 0.2525, 0.0905], ["Si", 0.0008, 0.4981, 0.0897], ["Si", 0.2541, 0.7508, 0.0916], ["Si", 0.5026, 0.991, 0.0888], ["Si", 0.7584, 0.249, 0.0905], ["Si", 0.5067, 0.4939, 0.089], ["Si", 0.7491, 0.7523, 0.088], ["Si", 0.1354, 0.3814, 0.0439], ["Si", 0.3874, 0.1308, 0.0467], ["Si", 0.1388, 0.8819, 0.046], ["Si", 0.3751, 0.6215, 0.0489], ["Si", 0.6434, 0.3733, 0.0431], ["Si", 0.8857, 0.1373, 0.041], ["Si", 0.6223, 0.8678, 0.0369], ["Si", 0.8814, 0.6282, 0.0444], ["Si", 0.0444, 0.2422, 0.9917], ["Si", 0.2483, 0.0282, 0.0004], ["Si", 0.0294, 0.7397, 0.0032], ["Si", 0.2379, 0.5322, 0.9991], ["Si", 0.5548, 0.2096, 0.0041], ["Si", 0.7157, 0.0483, 0.0041], ["Si", 0.5806, 0.7264, 0.9691], ["Si", 0.7487, 0.5183, 0.9956], ["O", 0.0621, 0.0721, 0.8005], ["Mg", 0.1144, 0.7526, 0.6333], ["O", 0.1679, 0.5405, 0.8774], ["O", 0.4389, 0.4887, 0.4974], ["O", 0.5049, 0.2206, 0.5584], ["O", 0.9796, 0.8118, 0.9611], ["O", 0.2664, 0.9436, 0.7565], ["Mg", 0.2326, 0.3714, 0.7893], ["Zr", 0.9644, 0.3605, 0.7958], ["O", 0.8365, 0.2424, 0.7787], ["Mg", 0.3845, 0.8644, 0.9164], ["Mg", 0.165, 0.8178, 0.7252], ["Zr", 0.1583, 0.1031, 0.7461], ["O", 0.2425, 0.6811, 0.5038], ["O", 0.8991, 0.2489, 0.5772], ["Zr", 0.1769, 0.0416, 0.6332], ["Zr", 0.4047, 0.5714, 0.7207], ["Zr", 0.2802, 0.7979, 0.8193], ["O", 0.405, 0.4369, 0.7747], ["O", 0.1062, 0.5066, 0.7822], ["Zr", 0.686, 0.7686, 0.7825], ["O", 0.7503, 0.3439, 0.6793], ["Mg", 0.0483, 0.603, 0.8355], ["O", 0.7545, 0.0205, 0.5753], ["O", 0.7722, 0.7785, 0.5789], ["O", 0.7228, 0.2086, 0.4965], ["Mg", 0.2099, 0.3262, 0.6612], ["O", 0.6172, 0.6234, 0.4652], ["O", 0.8371, 0.0364, 0.8581], ["O", 0.5539, 0.4941, 0.6838], ["Zr", 0.5285, 0.5397, 0.8242], ["O", 0.6901, 0.7495, 0.9322], ["O", 0.6186, 0.1124, 0.7923], ["Zr", 0.0696, 0.5134, 0.7156], ["O", 0.0974, 0.7765, 0.8099], ["O", 0.4965, 0.7313, 0.5641], ["Mg", 0.7542, 0.1807, 0.8322], ["O", 0.9307, 0.8377, 0.6406], ["Zr", 0.8791, 0.8867, 0.7035], ["O", 0.3845, 0.403, 0.8656], ["O", 0.9199, 0.4663, 0.8498], ["O", 0.461, 0.4648, 0.5886], ["Mg", 0.0778, 0.8246, 0.9091], ["Mg", 0.3287, 0.6181, 0.9024], ["O", 0.3023, 0.1879, 0.7899], ["Zr", 0.7318, 0.5356, 0.7105], ["Mg", 0.4538, 0.0512, 0.5577], ["O", 0.1388, 0.1259, 0.987], ["O", 0.9069, 0.7994, 0.8753], ["O", 0.4722, 0.9671, 0.6784], ["Mg", 0.7291, 0.1917, 0.7262], ["O", 0.0215, 0.5473, 0.4902], ["O", 0.3094, 0.7093, 0.7532], ["Zr", 0.5738, 0.3704, 0.6355], ["O", 0.2916, 0.4787, 0.9526], ["O", 0.4481, 0.7195, 0.9458], ["O", 0.2689, 0.698, 0.597], ["O", 0.676, 0.8721, 0.8407], ["Zr", 0.9164, 0.9088, 0.5684], ["Zr", 0.3812, 0.5941, 0.5505], ["O", 0.9529, 0.9606, 0.5052], ["O", 0.5359, 0.9833, 0.5053], ["Zr", 0.0951, 0.5945, 0.546], ["O", 0.5175, 0.2413, 0.9513], ["O", 0.4362, 0.7233, 0.6775], ["O", 0.2702, 0.1907, 0.9038], ["O", 0.2311, 0.4711, 0.5593], ["Mg", 0.6599, 0.0038, 0.6395], ["O", 0.0483, 0.9803, 0.7091], ["O", 0.189, 0.2302, 0.6008], ["O", 0.3914, 0.2972, 0.6402], ["Mg", 0.7467, 0.6064, 0.8921], ["Zr", 0.1997, 0.1081, 0.8515], ["O", 0.8035, 0.4948, 0.9459], ["O", 0.5884, 0.5134, 0.8905], ["O", 0.0294, 0.7549, 0.5715], ["Mg", 0.4273, 0.1081, 0.9202], ["O", 0.5785, 0.608, 0.7577], ["Zr", 0.4468, 0.1458, 0.6784], ["O", 0.0403, 0.0335, 0.5896], ["Mg", 0.8767, 0.6728, 0.6115], ["Mg", 0.4156, 0.8581, 0.7272], ["O", 0.5423, 0.9332, 0.5972], ["Zr", 0.7567, 0.9085, 0.9016], ["Zr", 0.4838, 0.2549, 0.7931], ["O", 0.7604, 0.0178, 0.9539], ["O", 0.5337, 0.2316, 0.7261], ["Zr", 0.3954, 0.8253, 0.6245], ["O", 0.4952, 0.1745, 0.8593], ["O", 0.765, 0.0224, 0.6928], ["O", 0.1012, 0.2889, 0.7479], ["O", 0.3704, 0.8585, 0.4677], ["O", 0.2592, 0.2506, 0.5117], ["O", 0.5413, 0.9634, 0.9023], ["O", 0.1234, 0.2955, 0.8418], ["Zr", 0.5762, 0.3313, 0.8927], ["O", 0.6983, 0.6361, 0.828], ["O", 0.2497, 0.1486, 0.6848], ["Zr", 0.8821, 0.3892, 0.6256], ["O", 0.0959, 0.1289, 0.4777], ["O", 0.5991, 0.1747, 0.6383], ["O", 0.0693, 0.6865, 0.6944], ["O", 0.0357, 0.3897, 0.6639], ["O", 0.873, 0.3714, 0.4645], ["O", 0.3181, 0.0045, 0.5956], ["Zr", 0.5333, 0.9869, 0.8333], ["Zr", 0.634, 0.8439, 0.5459], ["O", 0.3425, 0.9665, 0.845], ["O", 0.3258, 0.9872, 0.957], ["Zr", 0.3431, 0.3145, 0.5695], ["O", 0.1328, 0.6354, 0.9869], ["O", 0.6094, 0.3643, 0.8202], ["O", 0.6181, 0.5961, 0.992], ["O", 0.4053, 0.6702, 0.841], ["O", 0.8561, 0.8745, 0.7735], ["O", 0.2543, 0.4766, 0.698], ["O", 0.7064, 0.3754, 0.5894], ["O", 0.8899, 0.4829, 0.7441], ["O", 0.2437, 0.7774, 0.8898], ["O", 0.9643, 0.5233, 0.5864], ["O", 0.7627, 0.7278, 0.7172], ["Mg", 0.0625, 0.1885, 0.5534], ["O", 0.7474, 0.2771, 0.8884], ["Zr", 0.9608, 0.9268, 0.8277], ["O", 0.0931, 0.9812, 0.8773], ["Zr", 0.2202, 0.3762, 0.8969], ["Zr", 0.7148, 0.2047, 0.5608], ["O", 0.0303, 0.3101, 0.9436], ["O", 0.809, 0.5581, 0.6518], ["Mg", 0.8904, 0.3732, 0.9081], ["O", 0.5225, 0.8627, 0.7785], ["O", 0.7446, 0.8088, 0.4922], ["O", 0.2268, 0.8736, 0.6596]]}, "structure_after_r2scan": {"lattice_angstrom": [[10.88, 0.0, 0.0], [0.0, 10.88, 0.0], [0.0, 0.0, 30.022]], "sites_fractional": [["Si", 0.0095, 0.0311, 0.4557], ["Si", 0.2277, 0.2245, 0.4561], ["Si", 0.9707, 0.4794, 0.449], ["Si", 0.265, 0.7531, 0.4559], ["Si", 0.4744, 0.9618, 0.4544], ["Si", 0.7697, 0.2745, 0.4473], ["Si", 0.5195, 0.5401, 0.4528], ["Si", 0.7287, 0.7436, 0.4525], ["Si", 0.1281, 0.375, 0.4105], ["Si", 0.3715, 0.1178, 0.412], ["Si", 0.1186, 0.8735, 0.415], ["Si", 0.3739, 0.6292, 0.4055], ["Si", 0.6205, 0.3854, 0.4094], ["Si", 0.8749, 0.1277, 0.4056], ["Si", 0.6212, 0.876, 0.4059], ["Si", 0.8673, 0.6273, 0.4077], ["Si", 0.0043, 0.2523, 0.362], ["Si", 0.2464, 0.9948, 0.3648], ["Si", 0.9991, 0.752, 0.3645], ["Si", 0.2499, 0.4982, 0.3628], ["Si", 0.497, 0.2492, 0.3654], ["Si", 0.7494, 0.0006, 0.362], ["Si", 0.4994, 0.7509, 0.3604], ["Si", 0.7467, 0.5013, 0.3615], ["Si", 0.125, 0.125, 0.3171], ["Si", 0.375, 0.375, 0.3171], ["Si", 0.125, 0.625, 0.3171], ["Si", 0.375, 0.875, 0.3171], ["Si", 0.625, 0.125, 0.3171], ["Si", 0.875, 0.375, 0.3171], ["Si", 0.625, 0.625, 0.3171], ["Si", 0.875, 0.875, 0.3171], ["Si", 0.0, 0.0, 0.2718], ["Si", 0.25, 0.25, 0.2718], ["Si", 0.0, 0.5, 0.2718], ["Si", 0.25, 0.75, 0.2718], ["Si", 0.5, 0.0, 0.2718], ["Si", 0.75, 0.25, 0.2718], ["Si", 0.5, 0.5, 0.2718], ["Si", 0.75, 0.75, 0.2718], ["Si", 0.125, 0.375, 0.2265], ["Si", 0.375, 0.125, 0.2265], ["Si", 0.125, 0.875, 0.2265], ["Si", 0.375, 0.625, 0.2265], ["Si", 0.625, 0.375, 0.2265], ["Si", 0.875, 0.125, 0.2265], ["Si", 0.625, 0.875, 0.2265], ["Si", 0.875, 0.625, 0.2265], ["Si", 0.0, 0.25, 0.1812], ["Si", 0.25, 0.0, 0.1812], ["Si", 0.0, 0.75, 0.1812], ["Si", 0.25, 0.5, 0.1812], ["Si", 0.5, 0.25, 0.1812], ["Si", 0.75, 0.0, 0.1812], ["Si", 0.5, 0.75, 0.1812], ["Si", 0.75, 0.5, 0.1812], ["Si", 0.125, 0.125, 0.1359], ["Si", 0.375, 0.375, 0.1359], ["Si", 0.125, 0.625, 0.1359], ["Si", 0.375, 0.875, 0.1359], ["Si", 0.625, 0.125, 0.1359], ["Si", 0.875, 0.375, 0.1359], ["Si", 0.625, 0.625, 0.1359], ["Si", 0.875, 0.875, 0.1359], ["Si", 0.9993, 0.0015, 0.0889], ["Si", 0.253, 0.252, 0.0907], ["Si", 0.9982, 0.4985, 0.0901], ["Si", 0.2533, 0.7522, 0.0912], ["Si", 0.5004, 0.991, 0.0891], ["Si", 0.7577, 0.2479, 0.0905], ["Si", 0.5092, 0.4912, 0.0891], ["Si", 0.7478, 0.7516, 0.0878], ["Si", 0.1264, 0.375, 0.0452], ["Si", 0.3805, 0.1264, 0.047], ["Si", 0.1316, 0.8773, 0.0459], ["Si", 0.3619, 0.6039, 0.0509], ["Si", 0.6365, 0.3656, 0.0426], ["Si", 0.8791, 0.1315, 0.0408], ["Si", 0.618, 0.8672, 0.0377], ["Si", 0.8749, 0.6229, 0.0441], ["Si", 0.0326, 0.2373, 0.9928], ["Si", 0.2376, 0.0246, 0.0019], ["Si", 0.0224, 0.7338, 0.0039], ["Si", 0.2256, 0.5213, 0.9988], ["Si", 0.5461, 0.2016, 0.0043], ["Si", 0.7085, 0.0437, 0.0037], ["Si", 0.566, 0.7251, 0.9727], ["Si", 0.7371, 0.5143, 0.9964], ["O", 0.0362, 0.0679, 0.8007], ["Mg", 0.0786, 0.7459, 0.6376], ["O", 0.1508, 0.5305, 0.877], ["O", 0.4466, 0.5006, 0.4973], ["O", 0.4967, 0.2121, 0.5608], ["O", 0.9698, 0.8039, 0.9619], ["O", 0.2373, 0.9244, 0.7588], ["Mg", 0.2078, 0.3512, 0.7853], ["Zr", 0.9407, 0.3417, 0.7931], ["O", 0.8077, 0.229, 0.7763], ["Mg", 0.3671, 0.8546, 0.9188], ["Mg", 0.1216, 0.7869, 0.7395], ["Zr", 0.1297, 0.0784, 0.7439], ["O", 0.235, 0.6798, 0.5024], ["O", 0.8768, 0.2509, 0.5744], ["Zr", 0.1599, 0.0316, 0.6231], ["Zr", 0.3784, 0.5549, 0.7203], ["Zr", 0.2623, 0.7842, 0.8217], ["O", 0.3797, 0.4205, 0.7752], ["O", 0.083, 0.4877, 0.7802], ["Zr", 0.6559, 0.7506, 0.7838], ["O", 0.726, 0.3302, 0.6773], ["Mg", 0.031, 0.582, 0.8335], ["O", 0.7365, 0.025, 0.5732], ["O", 0.7425, 0.7801, 0.5807], ["O", 0.7112, 0.2106, 0.4913], ["Mg", 0.1842, 0.3068, 0.6591], ["O", 0.6172, 0.6497, 0.4717], ["O", 0.8074, 0.0283, 0.8553], ["O", 0.5265, 0.4766, 0.6832], ["Zr", 0.5016, 0.5224, 0.8245], ["O", 0.6701, 0.7442, 0.9335], ["O", 0.5918, 0.0972, 0.7922], ["Zr", 0.046, 0.4914, 0.7139], ["O", 0.0775, 0.7599, 0.8086], ["O", 0.4704, 0.717, 0.5677], ["Mg", 0.7249, 0.1753, 0.8305], ["O", 0.9045, 0.8116, 0.6458], ["Zr", 0.8465, 0.868, 0.7054], ["O", 0.3657, 0.3898, 0.8649], ["O", 0.9043, 0.4459, 0.8478], ["O", 0.4351, 0.4485, 0.5885], ["Mg", 0.0567, 0.8184, 0.9081], ["Mg", 0.3097, 0.608, 0.9044], ["O", 0.2801, 0.1693, 0.7876], ["Zr", 0.7044, 0.5204, 0.7099], ["Mg", 0.4448, 0.0431, 0.557], ["O", 0.1298, 0.1234, 0.9879], ["O", 0.8842, 0.8003, 0.8762], ["O", 0.4278, 0.9495, 0.6766], ["Mg", 0.7032, 0.1786, 0.7225], ["O", 0.0105, 0.5503, 0.4936], ["O", 0.2867, 0.6895, 0.7562], ["Zr", 0.5489, 0.3512, 0.6349], ["O", 0.2772, 0.4676, 0.9522], ["O", 0.4299, 0.7138, 0.9517], ["O", 0.2332, 0.6806, 0.5947], ["O", 0.648, 0.8537, 0.8417], ["Zr", 0.8857, 0.9019, 0.5576], ["Zr", 0.3607, 0.5801, 0.5495], ["O", 0.9494, 0.0053, 0.5049], ["O", 0.5334, 0.9789, 0.5051], ["Zr", 0.0819, 0.5978, 0.5505], ["O", 0.5018, 0.2302, 0.9521], ["O", 0.4001, 0.7066, 0.6764], ["O", 0.2491, 0.1789, 0.9028], ["O", 0.2127, 0.457, 0.5544], ["Mg", 0.6528, 0.9991, 0.6341], ["O", 0.0145, 0.9437, 0.7199], ["O", 0.1648, 0.214, 0.5916], ["O", 0.3635, 0.275, 0.6387], ["Mg", 0.7138, 0.5983, 0.8939], ["Zr", 0.1801, 0.0978, 0.8497], ["O", 0.7849, 0.4899, 0.9456], ["O", 0.5609, 0.5011, 0.8923], ["O", 0.0005, 0.7604, 0.5676], ["Mg", 0.4075, 0.0993, 0.9203], ["O", 0.5496, 0.5907, 0.7583], ["Zr", 0.4181, 0.129, 0.6795], ["O", 0.0033, 0.0177, 0.5905], ["Mg", 0.8438, 0.6687, 0.6125], ["Mg", 0.3812, 0.8398, 0.7274], ["O", 0.5269, 0.9195, 0.5963], ["Zr", 0.7328, 0.9032, 0.9011], ["Zr", 0.4589, 0.2406, 0.793], ["O", 0.7494, 0.0141, 0.953], ["O", 0.5067, 0.2172, 0.7267], ["Zr", 0.3673, 0.8141, 0.624], ["O", 0.4749, 0.1626, 0.8599], ["O", 0.7392, 0.0088, 0.6917], ["O", 0.0749, 0.2692, 0.7461], ["O", 0.3689, 0.859, 0.468], ["O", 0.2927, 0.2529, 0.5032], ["O", 0.5233, 0.9544, 0.9031], ["O", 0.1079, 0.2841, 0.8407], ["Zr", 0.5563, 0.3191, 0.8931], ["O", 0.6726, 0.6172, 0.8289], ["O", 0.2133, 0.1288, 0.6809], ["Zr", 0.8573, 0.384, 0.6242], ["O", 0.1075, 0.1399, 0.4736], ["O", 0.5711, 0.1577, 0.6425], ["O", 0.0532, 0.6656, 0.6972], ["O", 0.011, 0.3691, 0.6616], ["O", 0.8763, 0.3698, 0.4652], ["O", 0.2991, 0.9862, 0.5859], ["Zr", 0.5107, 0.9738, 0.8334], ["Zr", 0.6043, 0.8251, 0.5445], ["O", 0.3223, 0.9543, 0.8462], ["O", 0.3113, 0.981, 0.9581], ["Zr", 0.3222, 0.3021, 0.5669], ["O", 0.1263, 0.6295, 0.9874], ["O", 0.5869, 0.3494, 0.8207], ["O", 0.6078, 0.5949, 0.9952], ["O", 0.3873, 0.6588, 0.8438], ["O", 0.8245, 0.852, 0.7761], ["O", 0.2314, 0.4527, 0.6983], ["O", 0.6817, 0.3674, 0.589], ["O", 0.8656, 0.4654, 0.7418], ["O", 0.2253, 0.7679, 0.8917], ["O", 0.9523, 0.5289, 0.5916], ["O", 0.7316, 0.7093, 0.7184], ["Mg", 0.02, 0.165, 0.5497], ["O", 0.7276, 0.2679, 0.8886], ["Zr", 0.9341, 0.9211, 0.8263], ["O", 0.0725, 0.9698, 0.8747], ["Zr", 0.2007, 0.3644, 0.8955], ["Zr", 0.6954, 0.2038, 0.5554], ["O", 0.015, 0.3043, 0.9444], ["O", 0.7745, 0.5467, 0.6501], ["Mg", 0.8717, 0.3646, 0.9078], ["O", 0.4919, 0.8481, 0.7791], ["O", 0.7654, 0.8198, 0.4979], ["O", 0.1973, 0.8694, 0.6527]]}, "definitions": "The barrier for holes is the channel's valence edge less the insulator's, and that for electrons is the insulator's conduction edge less the channel's. By our own rule, the glass's valence edge passes over one filled level for every 20 anions, which in oxides usually puts it 0.2 to 0.7 eV under the highest, and with nitrogen can put it further. Its conduction edge passes over up to as many empty levels that are spread over fewer than ten atoms.", "run_times": ["r²SCAN and HSE06 on the channel's crystal in our DFT code (8 atoms): 26 s on 16 vCPUs (Intel Xeon).", "melt, quench and vibrations of the glass with PET-MAD, 6 runs (104 atoms): 2,075 to 2,590 s each on 4 vCPUs (AMD EPYC).", "r²SCAN relaxation of the glass in our DFT code, 6 runs (104 atoms): 105 to 315 s each on 16 vCPUs (AMD EPYC, Intel Xeon).", "levels of the glass in our DFT code, once with HSE06 and twice with dielectric-dependent PBE0, 6 runs (104 atoms): 206 to 474 s each on 16 vCPUs (AMD EPYC, Intel Xeon).", "melt and quench of the insulator on the channel with PET-MAD, 10 runs (221 atoms): 810 to 1,587 s each on 16 vCPUs (AMD EPYC, Intel Xeon).", "r²SCAN relaxation of the stack in our DFT code, 10 runs (221 atoms): 81 to 308 s each on 16 vCPUs (AMD EPYC, Intel Xeon)."]}